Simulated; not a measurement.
{"formula": "MnFeRhAl", "space_group": "P-4m2", "property": "relaxed structure and formation energy", "method": {"name": "r²SCAN", "program": "dft", "known_error": "On magnetic metals in our tests, it missed measured formation enthalpies by 0.08 eV per atom and volumes by 2% on average. Its competing phases and elements may have used any of our builds. Put on one zero, their energies agreed within 0.13 meV per atom in nine of ten, but about one magnetic run in fifty ended in another state."}, "notes": ["A learned potential took the relaxation's first steps, and DFT finished it. No distortion of lower symmetry was looked for, except any that an order of spins or orbitals brings, so the crystal may be unstable against one.", "The hull is built from a list of measured and predicted phases of these elements, in the same method. Most of those were relaxed by a learned potential and then loosely by DFT, which in a few left the potential's cell as it was.", "In our tests the cohesive energies of 22 transition metals missed by 0.4 eV per atom on average, and a compound carries its elements' errors in proportion.", "The states at the Fermi level are averaged over about 0.1 eV.", "A label such as Mn1 counts that element's sites, in the structure's order.", "Our list of phases has no other structure of this formula, so none was compared.", "r²SCAN puts the magnetic metals Cr, Fe and Co too low in energy beside many of their compounds, so one that has been made can seem unstable, most of all where that element is among its competing phases. In our tests, the formation energies of CoSb, Co₂P, Zr₂Co, HfCo₂, FeGe, FeSi and Cr₃Si lay about 0.1 to 0.2 eV per atom above measured ones, but those of Pt's alloys with Cr or Fe (CrPt₃, FePt, FePt₃ and Fe₃Pt) lay about as far below.", "r²SCAN can give a metal moments that are too large, or that the real one lacks, and can choose the wrong order."], "caution": "Some of these results are doubtful; see the notes after them.", "structure": {"cell": {"a": 4.021, "c": 6.525}, "sites": [["Mn", "1a", 0, 0, 0], ["Mn", "1c", 0.5, 0.5, 0.5], ["Fe", "2g", 0, 0.5, 0.2436], ["Rh", "2g", 0, 0.5, 0.7465], ["Al", "1b", 0.5, 0.5, 0], ["Al", "1d", 0, 0, 0.5]], "relaxed_in": "r²SCAN", "before_relaxation": {"source": "a calculated one from the Open Quantum Materials Database", "space_group": "F-43m", "cell": {"a": 5.868}, "sites": [["Mn", "4a", 0, 0, 0], ["Fe", "4c", 0.25, 0.25, 0.25], ["Rh", "4d", 0.75, 0.75, 0.75], ["Al", "4b", 0.5, 0.5, 0.5]]}}, "values": {"formation_energy_eV_per_atom": -0.425, "energy_above_hull_meV_per_atom": 159, "cohesive_energy_eV_per_atom": 4.66, "band_gap_eV": 0.0, "states_at_fermi_level_per_eV_per_atom": 0.47, "unenhanced_sommerfeld_coefficient_mJ_per_K2_per_mol_of_atoms": 1.1, "density_g_per_cm3": 7.57, "volume_Å3_per_atom": 13.19, "magnetic_order": "ferrimagnetic", "kind_of_order_is_decided_in_this_method": false, "net_moment_μB_per_formula_unit": 2.08, "dimensions_of_bonding": 3, "is_polar": false, "nearest_neighbours_Å": {"Fe–Al": 2.56, "Mn–Fe": 2.56, "Mn–Rh": 2.57, "Rh–Al": 2.57}, "neighbours": {"Mn1": "4 Fe at 2.56 Å, 4 Rh at 2.60 Å and 4 Al at 2.84 Å", "Mn2": "4 Rh at 2.57 Å, 4 Fe at 2.62 Å and 4 Al at 2.84 Å", "Fe": "4 Mn (2 at 2.56 and 2 at 2.62 Å), 4 Al (2 at 2.56 and 2 at 2.62 Å) and 4 Rh at 2.84 Å", "Rh": "4 Mn (2 at 2.57 and 2 at 2.60 Å), 4 Al (2 at 2.57 and 2 at 2.60 Å) and 4 Fe at 2.84 Å", "Al1": "4 Fe at 2.56 Å, 4 Rh at 2.60 Å and 4 Mn at 2.84 Å", "Al2": "4 Rh at 2.57 Å, 4 Fe at 2.62 Å and 4 Mn at 2.84 Å"}, "lowest_mixture_of_other_formulas": [{"formula": "RhAl", "space_group": "Pm-3m", "share_of_atoms": 0.5, "formation_energy_eV_per_atom": -1.167, "structure_is_from": "the Materials Project"}, {"formula": "Fe", "share_of_atoms": 0.25}, {"formula": "Mn", "share_of_atoms": 0.25}], "energy_above_that_mixture_meV_per_atom": 159}, "notes_on_the_results": {"notes": ["The crystal's structure is within 0.1 Å of space group I-4m2.", "The crystal's relaxation began in space group F-43m with 4 atoms in the primitive cell, and didn't keep that symmetry.", "The formation energy is relative to antiferromagnetic δ-Mn (lower in r²SCAN than its usual form), ferromagnetic bcc Fe, fcc Rh and fcc Al.", "The magnetic order is undecided, since the lowest states are too close to rank with confidence."]}, "run_times": {"relaxation_and_ground_state": ["The learned potential PET-OMat, first guess at the structure, which DFT may not use (4 atoms): 12 s on 4 vCPUs (AMD EPYC).", "r²SCAN single point, 4 runs (spin-polarised): from 12 s (4 atoms, 6×6×6 k-mesh) to 2.7 min (16 atoms, 256 k-points, light settings) on 4 vCPUs (Intel Xeon), summing to 3.6 min.", "r²SCAN relaxation (4 atoms, 9×9×9 k-mesh, spin-polarised, 5 steps): 59 s on 4 vCPUs (Intel Xeon).", "r²SCAN relaxation (4 atoms, 16×16×16 k-mesh, spin-polarised, 4 steps): 49 s on 16 vCPUs (Intel Xeon).", "r²SCAN single point, 7 runs (spin-polarised): from 11 s (4 atoms, 1,024 k-points, light settings) to 45 s (8 atoms, 810 k-points) on 4 vCPUs (Intel Xeon), summing to 2.9 min.", "r²SCAN single point, 8 runs (16 atoms, spin-polarised): from 13 s to 46 s (both of those: 256 k-points, light settings) on 16 vCPUs (Intel Xeon), summing to 2.8 min.", "r²SCAN relaxation, 5 runs (spin-polarised): from 11 s (8 atoms, 392 k-points, 6 steps) to 1.7 min (16 atoms, 192 k-points, 8 steps) on 16 vCPUs (Intel Xeon), summing to 4.5 min.", "r²SCAN single point with band energies (8 atoms, 810 k-points, bands at 193 k-points, spin-polarised): 27 s on 16 vCPUs (Intel Xeon).", "Together these used 2.8 vCPU-hours."]}}